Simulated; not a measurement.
{"formula": "LiMgMoF6", "space_group": "P-31c", "property": "effective masses", "method": {"name": "r²SCAN+U without spin–orbit coupling or phonons, as the bare bands' conductivity masses, averaged over each edge's carriers at 300 K", "program": "The DFT code and BoltzTraP2 26.3.1"}, "notes": ["A carrier's mass is the harmonic mean over directions.", "The distance to the next band is the least at one k-point, among the states within 0.1 eV of the edge.", "The masses are averaged over magnetic domains.", "The moments are held in their order, which a real crystal may have lost at 300 K. Another order, even of nearly the same energy, can halve or double a heavy mass.", "Values are capped at 50 mₑ. A heavier mass is only rough, and the interpolation's noise can make it far too light.", "These masses can depend strongly on the U, and with the same U two codes differed by a quarter in one of our tests. Real carriers in such a crystal may hop as small polarons, which are left out.", "The remaining notes are on the crystal's structure and ground state.", "The gap in r²SCAN+U may be too narrow, but a U on Mo or W can also open a gap in a crystal that is really a metal.", "r²SCAN+U can choose the wrong magnetic order, or give one to a crystal that really has none."], "caution": "Some of these results are doubtful; see the notes after them.", "structure": {"cell": {"a": 5.101, "c": 8.901}, "sites": [["Li", "2c", "1/3", "2/3", 0.25], ["Mg", "2b", 0, 0, 0], ["Mo", "2d", "2/3", "1/3", 0.25], ["F", "12i", 0.0086, 0.3298, 0.127]], "relaxed_in": "r²SCAN+U (U = 2.7 eV on Mo)", "starting_structure": "a calculated one from the Alexandria database"}, "values": {"electron_mass_mₑ": 46, "electron_masses_by_direction_mₑ": {"in the ab plane": 33, "along c": "over 50"}, "electron_density_of_states_mass_mₑ": 29, "effective_density_of_conduction_states_at_300_K_per_cm3": 4e+21, "distance_to_the_next_conduction_band_of_its_spin_eV": 0.0, "hole_mass_mₑ": "over 50", "hole_masses_by_direction_mₑ": {"in the ab plane": "over 50", "along c": "over 50"}, "hole_density_of_states_mass_mₑ": 29, "effective_density_of_valence_states_at_300_K_per_cm3": 3.9e+21, "distance_to_the_next_valence_band_of_its_spin_eV": 0.0}, "ground_state": {"method": "r²SCAN+U", "program": "dft", "energy_above_hull_meV_per_atom": 20, "magnetic_order": "antiferromagnetic", "kind_of_order_is_decided_in_this_method": false}, "notes_on_the_results": {"notes": ["Electrons: 32.7 mₑ in the ab plane and 240 along c, with a harmonic mean of 45.9. Their density-of-states mass, with all bands and valleys, is 29.4 mₑ. At the edge's own wavevector, the next band of its spin lies 0.02 eV higher. Among the states within 0.1 eV of the edge, that vertical distance falls to zero.", "Holes: 62 mₑ in the ab plane and 200 along c, with a harmonic mean of 81. Their density-of-states mass, with all bands and valleys, is 28.9 mₑ. At the edge's own wavevector, the next band of its spin lies 0.04 eV lower. Among the states within 0.1 eV of the edge, that vertical distance falls to zero.", "The magnetic cell is twice as large as the crystal's primitive cell. That folds the bands, so the next band can be the same one, brought from another wavevector.", "The remaining notes are on the crystal's structure and ground state.", "The crystal lies 20 meV per atom above another structure of this formula, one from our own calculations in space group P4_2nm.", "The magnetic order is undecided, since the lowest states are too close to rank with confidence.", "The gap depends on the order: in r²SCAN+U and on the same k-points, another state, with a net moment of 3.0 μB per formula unit, has a gap that is 0.09 eV narrower."], "on_the_method": {"known_error": "We have no test on magnets or on bands as narrow as its electrons' and holes', whose masses depend strongly on the functional and the U, and whose real carriers often hop as small polarons."}}, "run_times": {"this_property": ["r²SCAN+U single point with band energies, 4 runs (36 atoms, 160 k-points, spin-polarised): from 29 s (bands at 46 k-points) to 5.5 min (bands at 320 k-points) on 16 vCPUs, summing to 11 min.", "BoltzTraP2, band interpolation and Boltzmann transport (36 atoms, 32 bands, 61 irreducible k-points): 7 s on 4 vCPUs (Intel Xeon).", "Together these used 2.9 vCPU-hours."]}}